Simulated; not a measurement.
{"formula": "MnV5O12", "space_group": "C2", "property": "magnetic ground state among collinear orders", "method": {"name": "r²SCAN", "program": "dft", "known_error": "On insulators without a U in our tests, it told rightly whether a magnet has a net moment or is an antiferromagnet in 124 of 135, missed measured ordered moments by 0.4 μB on average, and gave an order to 9 of 22 that really have none. Its competing phases and elements may have used any of our builds. Put on one zero, their energies agreed within 0.13 meV per atom in nine of ten, but about one magnetic run in fifty ended in another state."}, "notes": ["The moments are spins alone, and a site's is that within a sphere whose radius is about 0.4 of its atom's shortest bond.", "A label such as V1 counts that element's sites, in the structure's order."], "caution": "Some of these results are doubtful; see the notes after them.", "values": {"magnetic_order": "ferromagnetic", "kind_of_order_is_decided_in_this_method": true, "net_moment_μB_per_formula_unit": 8.0, "magnetisation_T": 0.39, "site_moments_μB": {"Mn": 3.92, "V1": 1.63, "V2": 0.32, "V3": 0.25, "O4": -0.06}, "list_of_orders": [{"order": "parallel spins", "energy_meV_per_magnetic_atom": 0}, {"order": "spins opposed in none of the Mn–V1 pairs at 3.28 Å and all at 5.63 Å", "energy_meV_per_magnetic_atom": 29}, {"order": "spins opposed in all of the Mn–V1 pairs at 3.28 Å and all at 5.63 Å", "energy_meV_per_magnetic_atom": 31}, {"order": "spins opposed in all of the Mn–V1 pairs at 3.28 Å and none at 5.63 Å", "energy_meV_per_magnetic_atom": 47}]}, "structure": {"cell": {"a": 9.967, "b": 8.981, "c": 5.769, "beta": 110.43}, "sites": [["Mn", "2a", 0, -0.0029, 0], ["V", "2b", 0, 0.8225, 0.5], ["V", "4c", 0.2005, 0.4987, 0.4881], ["V", "4c", 0.2039, 0.3177, 0.9961], ["O", "4c", 0.1136, 0.836, 0.8716], ["O", "4c", 0.116, 0.9864, 0.403], ["O", "4c", 0.134, 0.4188, 0.1908], ["O", "4c", 0.1368, 0.6723, 0.4751], ["O", "4c", 0.1435, 0.3931, 0.6959], ["O", "4c", 0.1528, 0.1419, 0.9864]], "relaxed_in": "r²SCAN", "starting_structure": "a calculated one from the Alexandria database"}, "ground_state": {"method": "r²SCAN", "program": "dft", "energy_above_hull_meV_per_atom": 34}, "notes_on_the_results": {"notes": ["By their coarse meshes of k-points, the list's energies can be several meV off.", "The pairs that O bridges at over 140° are V–O–V at 3.34 Å (142°) and 3.54 Å (154°); and Mn–O–V at 3.53 Å (147°).", "This is the lowest state found from 16 collinear starts. The list's distances and energies, per magnetic atom, are from rougher runs with fewer k-points, on the structure relaxed from parallel spins. With the two compared states relaxed and with the full k-points, the best other state lies 27 meV per magnetic atom higher. The atoms that count as magnetic here are all of the Mn and 1/5 of the V.", "Without a U, the gap in r²SCAN of a compound with moments on an open d shell can be several times too narrow."]}}